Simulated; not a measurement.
{"formula": "C9H16N3O5P", "space_group": "P-1", "property": "effective masses", "method": {"name": "r²SCAN+rVV10 without spin–orbit coupling or phonons, as the bare bands' conductivity masses, averaged over each edge's carriers at 300 K", "program": "The DFT code and BoltzTraP2 26.3.1"}, "notes": ["A carrier's mass is the harmonic mean over directions.", "The distance to the next band is the least at one k-point, among the states within 0.1 eV of the edge.", "A density-of-states mass gives the effective density of states at 300 K, and can lie under the conductivity mass where a band isn't parabolic.", "Values are capped at 50 mₑ. A heavier mass is only rough, and the interpolation's noise can make it far too light.", "Coordinates of k are in the reciprocal axes of the conventional cell.", "The remaining notes are on the crystal's structure and ground state.", "In a crystal of molecules, the gap in r²SCAN+rVV10 was typically 35 to 45% narrower than by G₀W₀ in our tests."], "caution": "Some of these results are doubtful; see the notes after them.", "structure": {"cell": {"a": 7.678, "b": 8.773, "c": 9.832, "alpha": 115.37, "beta": 94.52, "gamma": 97.64}, "sites": [["C", "2i", 0.0637, 0.295, 0.4903], ["C", "2i", 0.1887, 0.9997, 0.0496], ["C", "2i", 0.2064, 0.242, 0.5671], ["C", "2i", 0.2147, 0.8416, 0.9435], ["C", "2i", 0.2664, 0.0805, 0.4607], ["C", "2i", 0.3133, 0.8362, 0.829], ["C", "2i", 0.3424, 0.141, 0.9334], ["C", "2i", 0.357, 0.6745, 0.7125], ["C", "2i", 0.3766, 0.9891, 0.8232], ["H", "2i", 0.0411, 0.3753, 0.8807], ["H", "2i", 0.0509, 0.8099, 0.5601], ["H", "2i", 0.0172, 0.4066, 0.5711], ["H", "2i", 0.1145, 0.0077, 0.1412], ["H", "2i", 0.1119, 0.3228, 0.3999], ["H", "2i", 0.1609, 0.2269, 0.664], ["H", "2i", 0.1546, 0.9732, 0.4115], ["H", "2i", 0.1579, 0.727, 0.9517], ["H", "2i", 0.2134, 0.335, 0.1521], ["H", "2i", 0.2984, 0.536, 0.8431], ["H", "2i", 0.3188, 0.0975, 0.3671], ["H", "2i", 0.3695, 0.0464, 0.5194], ["H", "2i", 0.391, 0.2622, 0.9324], ["H", "2i", 0.4239, 0.4054, 0.5517], ["H", "2i", 0.4538, 0.9917, 0.7367], ["H", "2i", 0.4727, 0.34, 0.6909], ["P", "2i", 0.2308, 0.588, 0.1496], ["O", "2i", 0.0761, 0.6947, 0.1846], ["O", "2i", 0.191, 0.4558, 0.2179], ["O", "2i", 0.2224, 0.4883, 0.9777], ["O", "2i", 0.4017, 0.7129, 0.2313], ["O", "2i", 0.4121, 0.6672, 0.596], ["N", "2i", 0.2509, 0.1469, 0.0453], ["N", "2i", 0.335, 0.5386, 0.7441], ["N", "2i", 0.3695, 0.3819, 0.6353]], "relaxed_in": "r²SCAN+rVV10", "starting_structure": "a measured one from the Crystallography Open Database"}, "values": {"electron_mass_mₑ": 19, "electron_masses_by_direction_mₑ": {"along a": 8.7, "at 2° from the normal to the ab plane": 34, "at 9° from b": "over 50"}, "electron_density_of_states_mass_mₑ": 11, "effective_density_of_conduction_states_at_300_K_per_cm3": 8.9e+20, "conduction_bottom_at": "zone-boundary point k = (0.5, 0, −0.5)", "distance_to_the_next_conduction_band_eV": 0.2, "hole_mass_mₑ": 28, "hole_masses_by_direction_mₑ": {"at 18° from [101]": 18, "at 17° from [10−1]": 24, "at 8° from b": "over 50"}, "hole_density_of_states_mass_mₑ": 15, "effective_density_of_valence_states_at_300_K_per_cm3": 1.4e+21, "valence_top_at": "near k = (0.27, 0.15, −0.51)", "distance_to_the_next_valence_band_eV": 0.0}, "ground_state": {"method": "r²SCAN+rVV10", "program": "dft", "energy_above_hull_meV_per_atom": 174, "magnetic_order": "none"}, "notes_on_the_results": {"notes": ["Electrons, whose edge lies at the zone-boundary point k = (0.5, 0, −0.5): 8.68 mₑ along a, 34.0 at 2° from the normal to the ab plane and 83 at 9° from b, with a harmonic mean of 19.1. Their density-of-states mass, with all bands and valleys, is 10.8 mₑ. At the edge's own wavevector, the next band lies 0.42 eV higher. Among the states within 0.1 eV of the edge, that vertical distance falls to about 0.20 eV.", "The valence band comes within 0.02 eV of its top at the zone-boundary point k = (0.5, 0, −0.5) too.", "Holes, whose edge lies at a point near k = (0.27, 0.15, −0.51): 18.5 mₑ at 18° from [101], 24.3 at 17° from [10−1] and 74 at 8° from b, with a harmonic mean of 27.6. Their band comes within 0.02 eV of that edge at the zone-boundary point k = (0.5, 0, −0.5), where the gap counts as direct. Their density-of-states mass, with all bands and valleys, is 14.8 mₑ. At the edge's own wavevector, the next band lies 0.09 eV lower. Among the states within 0.1 eV of the edge, that vertical distance falls to zero.", "HSE06 puts the valence top at zone-boundary point k = (0.5, −0.5, 0), so the holes' masses may differ from these.", "The remaining notes are on the crystal's structure and ground state.", "Its volume ends 7% smaller than in the measured structure from which it began. The calculation leaves out thermal and zero-point expansion."], "on_the_method": {"known_error": "We have no test on crystals of molecules or on bands as narrow as its electrons' and holes', whose masses depend strongly on the functional, and whose real carriers often hop as small polarons."}}, "run_times": {"this_property": ["r²SCAN+rVV10 single point with band energies, 6 runs (68 atoms, 18 k-points): from 7 s (bands at 2 k-points) to 1.7 min (bands at 320 k-points) on 16 vCPUs (Intel Xeon), summing to 4.6 min.", "BoltzTraP2, band interpolation and Boltzmann transport (68 atoms, 9 bands, 358 irreducible k-points): 4 s on 4 vCPUs (AMD EPYC).", "Together these used 74 vCPU-minutes."]}}